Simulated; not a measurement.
{"formula": "RbTlS", "space_group": "P3m1", "property": "spin–orbit splittings at the band edges", "method": {"name": "r²SCAN with spin–orbit coupling", "program": "dft", "known_error": "In our tests on 11 semiconductors with no atom heavier than tellurium, r²SCAN's split-off energies were typically 5% under the measured ones (in Carrier and Wei, arXiv:cond-mat/0403409), while its gaps are usually too narrow, and its spin splittings have had only one test against measurement (Sakano et al., arXiv:1205.3005)."}, "notes": ["The bands, and so the gap, were made self-consistent with spin–orbit coupling, with no atom moved.", "Coordinates of k are in the reciprocal axes of the conventional cell.", "The remaining notes are on the crystal's structure and ground state.", "The gap in r²SCAN+rVV10 is typically 20 to 30% too narrow, by our tests."], "caution": "The crystal's structure or ground state is in some doubt; see the notes after the results.", "values": {"r²SCAN_gap_without_the_coupling_eV": 1.89, "r²SCAN_gap_with_the_coupling_eV": 1.8, "valence_top_at": "near k = (0.05, 0.05, 0.5)", "conduction_bottom_at": "near k = (0.01, 0, 0.5)", "valence_spin_splitting_meV": 27, "conduction_spin_splitting_meV": 14, "conduction_spin_splitting_coefficient_α_eV_Å": 0.46}, "structure": {"cell": {"a": 4.273, "c": 6.312}, "sites": [["Rb", "1a", 0, 0, 0], ["Tl", "1b", "1/3", "2/3", 0.4557], ["S", "1c", "2/3", "1/3", 0.6819]], "relaxed_in": "r²SCAN+rVV10", "starting_structure": "a calculated one, made by putting other elements into a structure from the Materials Project or the Crystallography Open Database and relaxing it with the learned potential PET-OMat"}, "ground_state": {"method": "r²SCAN+rVV10", "program": "dft", "energy_above_hull_meV_per_atom": 45, "magnetic_order": "none"}, "notes_on_the_results": {"notes": ["Without the coupling, neither edge is a threefold level that lies clear of the other bands, so no split-off energy is given.", "Spins at the valence edge: the band's two branches lie 27 meV apart. The edge lies 0.153 Å⁻¹ from A, where time reversal makes them meet, and 51 meV higher than the band there. That is more than the splitting, so the edge has been moved by something else, and no linear coefficient describes it. Close to A the band's branches part by 2αk, with α of 0.19 eV Å across [0 0 1] and next to nothing along it, which doesn't count as the edge's.", "Spins at the conduction edge: the band's two branches lie 14 meV apart. The edge lies 0.016 Å⁻¹ from A, where time reversal makes them meet, and 4.0 meV lower than the band there. Near A they part by 2αk, with a linear coefficient α of 0.46 eV Å across [0 0 1] and next to nothing along it. The spins circle round the point at right angles to k, in Rashba's pattern. Their component along any one axis makes up at most 50% of their squared length, with each direction of k weighted by its splitting squared. Rashba's pattern makes up 100% of the spins' squared length, with the same weights.", "The remaining notes are on the crystal's structure and ground state.", "The crystal lies 45 meV per atom above another structure of this formula, one from OQMD in space group Pnma."]}, "run_times": {"this_property": ["r²SCAN single point, 2 runs (3 atoms): 6 s (108 k-points) and 8 s (450 k-points) on 4 vCPUs (AMD EPYC).", "r²SCAN single point with band energies, 3 runs (3 atoms, 108 k-points): from 4 s (bands at 43 k-points) to 7 s (bands at 104 k-points) on 4 vCPUs (AMD EPYC), summing to 15 s.", "r²SCAN+SOC single point with band energies (3 atoms, 108 k-points, with a search for the band edges over many further k-points): 16 s on 4 vCPUs (AMD EPYC).", "Together these used 3.0 vCPU-minutes."]}}